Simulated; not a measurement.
{"formula": "Ti4MoCu", "space_group": "P4/mmm", "property": "orbital make-up of the electronic states", "method": {"name": "r²SCAN, with Löwdin's projections of the states", "program": "our DFT code", "known_error": "In our tests on 61 crystals, our DFT code and VASP agreed within 0.05 eV on a centre and 1 point on a share nine times in ten, but another choice of orbitals often changes a share by 10 to 60% of itself, and typically moves a centre by 0.1 eV, or by 0.3 for an early metal's d and 0.7 for a metal's p."}, "notes": ["Our DFT code projects the states on free atoms' orbitals, made orthogonal by Löwdin's method, and our own script averages over energy, so counts and shares are approximate.", "A shell's centre is the mean energy of the middle 80% of its filled states, over all its element's atoms, and its marks are the means around their 10% and 90% points. Its count includes its share of the bonds, so a formally empty shell has one too.", "Energies are from the Fermi level, and states are counted down to −12 eV, or −17 for Ti 3d and Mo 4d. A shell may have gaps between its marks, so its centre is a mean and needn't be a level. Weight in a distant band can pull a mark far out, and the centre too.", "Densities of states are of both spins, and are converged to about 5%, except beside narrow peaks and in dips. Those at the Fermi level are averaged over about 0.1 eV, so beside a steep edge they take in its tail.", "The rest of the states lies in shells that aren't named, such as most elements' outer s, or in no orbital, as between the atoms. Most metals' empty p shells aren't projected on, so their neighbours' counts and shares take in part of that weight."], "caution": "The crystal's structure or ground state is in some doubt; see the notes after the results.", "values": {"filled_shells": {"Ti 3d": {"electrons_per_atom": 2.9, "centre_eV": -1.28, "lower_mark_eV": -3.3, "upper_mark_eV": -0.2}, "Mo 4d": {"electrons_per_atom": 5.6, "centre_eV": -1.89, "lower_mark_eV": -3.2, "upper_mark_eV": -0.5}, "Cu 3d": {"electrons_per_atom": 9.6, "centre_eV": -3.54, "lower_mark_eV": -4.0, "upper_mark_eV": -2.7}}, "states_at_the_fermi_level_per_eV_per_atom": 1.29, "mean_states_per_eV_per_atom_in_ranges_from_the_fermi_level": {"−1.5 to 0 eV": 1.28, "−0.3 to 0 eV": 1.4, "0 to 0.3 eV": 1.32, "0 to 1.5 eV": 0.98}, "shares_at_the_fermi_level_percent": {"Ti 3d": 67, "Mo 4d": 17, "Cu 3d": 2, "the rest": 15}, "states_at_the_fermi_level_per_eV_per_atom_of_its_element": {"Ti 3d": 1.3, "Mo 4d": 1.28, "Cu 3d": 0.15}}, "structure": {"cell": {"a": 3.154, "c": 9.482}, "sites": [["Ti", "2g", 0, 0, 0.3422], ["Ti", "2h", 0.5, 0.5, 0.1579], ["Mo", "1a", 0, 0, 0], ["Cu", "1d", 0.5, 0.5, 0.5]], "relaxed_in": "r²SCAN", "starting_structure": "a calculated one from the Alexandria database"}, "ground_state": {"method": "r²SCAN", "program": "our DFT code", "energy_above_hull_meV_per_atom": 81, "magnetic_order": "ferromagnetic", "kind_of_order_is_decided_in_this_method": false}, "notes_on_the_results": {"notes": ["Within 1.5 eV of the Fermi level the density of states, per eV and atom and averaged over about 0.1 eV, is highest (1.48) at −0.25 eV. Within 1.5 eV of the Fermi level it is lowest (0.76) at +0.90 eV.", "The remaining notes are on the crystal's structure and ground state.", "The magnetic order is undecided, since the lowest states are too close to rank with confidence. DFT often gives a metal weak moments that the real one lacks, so this one's may not be real."]}, "run_times": {"this_property": ["Our DFT code, r²SCAN single point with density of states (6 atoms, 484 k-points, 3,087-point k-mesh for the density of states, spin-polarised): 54 s on 16 vCPUs (Intel Xeon)."]}}